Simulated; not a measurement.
{"formula": "Na2Hf(BO3)2", "space_group": "R-3", "property": "electric field gradients and quadrupole couplings", "method": {"name": "r²SCAN", "program": "dft", "known_error": "In our tests on 74 crystals, 83 quadrupole couplings of various elements lay typically 10% from the measured ones, and within 25% four times in five, though small ones can be far off."}, "notes": ["The gradients are for atoms at rest. Vzz is the tensor's principal value of largest size. A coupling is the size of eQVzz/h, for the isotope's tabulated quadrupole moment Q (Stone, IAEA, INDC(NDS)-0833, 2021).", "Spin–orbit coupling is left out, which can move the gradients at and beside Hf. In our tests it moved some heavy elements' by next to nothing, and Bi's in Bi₂Se₃ by over half.", "The remaining notes are on the crystal's structure and ground state.", "The gap in r²SCAN is typically 20 to 30% too narrow, by our tests."], "caution": "Some of these results are doubtful; see the notes after them.", "values": {"sites": {"Na": {"Vzz_1e21_V_per_m2": 0.33, "asymmetry": 0.0, "isotope": "23Na", "quadrupole_coupling_size_MHz": 0.826, "highest_NQR_line_MHz": 0.413}, "Hf": {"Vzz_1e21_V_per_m2": -7.44, "asymmetry": 0.0, "isotope": "177Hf", "quadrupole_coupling_size_MHz": 606, "highest_NQR_line_MHz": 130}, "B": {"Vzz_1e21_V_per_m2": 2.77, "asymmetry": 0.0, "Vzz_axis": "along c", "isotope": "11B", "quadrupole_coupling_size_MHz": 2.72, "highest_NQR_line_MHz": 1.36}, "O": {"Vzz_1e21_V_per_m2": -6.01, "asymmetry": 0.89, "isotope": "17O", "quadrupole_coupling_size_MHz": 3.72, "highest_NQR_line_MHz": 1.0}}}, "structure": {"cell": {"a": 5.061, "c": 16.519}, "sites": [["Na", "6c", 0, 0, 0.1983], ["Hf", "3a", 0, 0, 0], ["B", "6c", 0, 0, 0.409], ["O", "18f", 0.0318, 0.4398, 0.2568]], "relaxed_in": "r²SCAN", "starting_structure": "a guess, made by putting other elements into another crystal's structure, and relaxing or resizing it with learned potentials"}, "ground_state": {"method": "r²SCAN", "program": "dft", "energy_above_hull_meV_per_atom": 0, "magnetic_order": "none"}, "notes_on_the_results": {"notes": ["By Löwdin's projections, B's p orbital along the axis of Vzz holds 0.52 electrons, and the two across it 0.64 each on average. These counts move charge from anions to cations, so they compare only between sites with like neighbours, and to about 0.03 electron. In our tests an imbalance of under 0.2 electron followed the gradient poorly.", "Where the asymmetry is near 1, Vzz's sign and axis say little."]}, "run_times": {"this_property": ["r²SCAN single point with electric field gradients (11 atoms, 320 k-points): 9 s on 4 vCPUs (AMD EPYC).", "r²SCAN single point (11 atoms, 320 k-points): 7 s on 4 vCPUs (AMD EPYC).", "Together these used 64 vCPU-seconds."]}}